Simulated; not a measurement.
{"formula": "Cs2CuSb", "space_group": "Cmcm", "property": "refractive index and optical absorption", "method": {"name": "r²SCAN+rVV10 by independent particles, moved to HSE06's gap, without excitons, local fields, phonons or spin–orbit coupling", "program": "dft", "known_error": "In our tests on 54 crystals with direct gaps over 1.2 eV, it missed the refractive index measured below the gap by 3% on average, while Abbe numbers were about a quarter too high, and absorption near the edge was often only half the measured."}, "notes": ["If p, d or f levels of Sb form a band edge, spin–orbit coupling mixes them, which can brighten a weak or forbidden transition, though not one that parity forbids, and can shrink the spread between polarisations.", "The onsets share the error of HSE06's gap. In our tests on 80 compounds of Cu or Ag, HSE06 missed the measured gap by 0.35 eV on average, and was usually too narrow.", "Coordinates of k are in the reciprocal axes of the conventional cell.", "The remaining notes are on the crystal's structure and ground state.", "The gap in r²SCAN+rVV10 is typically 20 to 30% too narrow, by our tests."], "caution": "Some of these results are doubtful; see the notes after them.", "values": {"refractive_index_at_long_wavelengths": 2.55, "electronic_permittivity": 6.51, "refractive_index_at_589_nm": 3.55, "refractive_index_at_589_nm_by_polarisation": {"along a": 2.94, "along b": 3.51, "along c": 4.11}, "birefringence_at_long_wavelengths": 0.317, "birefringence_at_589_nm": 1.169, "abbe_number": null, "onset_of_direct_absorption_at_1_per_μm_eV": 2.01, "onset_above_band_gap_eV": 0.12, "onset_of_direct_absorption_at_10_per_μm_eV": 2.13, "direct_absorption_at_589_nm_per_μm": 6.1, "efficiency_of_an_ideal_solar_cell_0.5_μm_thick_by_direct_absorption_percent": 20.9}, "structure": {"cell": {"a": 11.65, "b": 7.783, "c": 6.886}, "sites": [["Cs", "8g", 0.1646, 0.3262, 0.25], ["Cu", "4a", 0, 0, 0], ["Sb", "4c", 0, 0.7696, 0.25]], "relaxed_in": "r²SCAN+rVV10", "starting_structure": "a calculated one, made by putting other elements into a structure from the Materials Project or the Crystallography Open Database and relaxing it with the learned potential PET-OMat"}, "ground_state": {"method": "r²SCAN+rVV10", "program": "dft", "energy_above_hull_meV_per_atom": 44, "magnetic_order": "none"}, "notes_on_the_results": {"notes": ["Every transition is moved up by 0.41 eV, which makes the least direct gap 1.98 eV, as in HSE06. The band gap in HSE06 is 1.89 eV, and without phonons nothing is absorbed between the two.", "The transition across r²SCAN+rVV10's least direct gap, at the zone-boundary point k = (0.5, 0.5, 0), is weak: its Kane energy 2|p|²/m is 0.29 eV, as a mean over polarisations (0.13 along a, 0.75 along b and 0.00 along c). The first transition at that point whose mean Kane energy is 1 eV or more lies 1.41 eV higher.", "Some polarisation reaches 1 per μm at 1.98 eV, and at 2.07 eV all of them do, a spread of 0.08 eV. By axis, it is first reached at 2.06 eV along a, 1.98 eV along b and 2.07 eV along c.", "Up to 9 eV, the mean ε₂, smoothed by 0.1 eV, has a peak of 8.9 at 3.3 eV.", "Light of 589 nm lies above the direct gap, so the index there is the real part of a complex one, which we haven't tested and which can change fast with the wavelength. The mean index rises by 0.0587 from 656 to 486 nm, for an Abbe number of 43.4, which doesn't count, since the crystal absorbs at or near those wavelengths.", "Sunlight (AM1.5G) offers 17.2 mA/cm² above the band gap of 1.89 eV, of which a film 500 nm thick on a mirror, with no reflection at its front, absorbs 14.3 by direct transitions. With only the radiative loss of a perfect absorber with that gap, a film's efficiency would be 20.9%."]}, "run_times": {"this_property": ["HSE06 single point with band energies, 2 runs (8 atoms, 60 k-points): 20 s (bands at 1 k-point) and 22 s (bands at 6 k-points) on 16 vCPUs.", "r²SCAN+rVV10 single point with independent-particle optics (8 atoms, 48 k-points, 24-point k-mesh for the optics, 105 bands, k·p interpolation between the k-points): 55 s on 4 vCPUs (Intel Xeon).", "r²SCAN+rVV10 single point with independent-particle optics (8 atoms, 48 k-points, 1 k-point for the optics, 18 empty bands): 27 s on 4 vCPUs (Intel Xeon).", "Together these used 17 vCPU-minutes."]}}